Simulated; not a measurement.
{"formula": "K4FeP2S8", "space_group": "P-1", "property": "refractive index and optical absorption", "method": {"name": "r²SCAN+rVV10 by independent particles, moved to HSE06's gap, without excitons, local fields, phonons or spin–orbit coupling", "program": "dft", "known_error": "We have no test on magnets, and in our tests on 54 other crystals with direct gaps over 1.2 eV, it missed the refractive index measured below the gap by 3% on average."}, "notes": ["In a magnet one shift for all transitions is crude, and those within an ion's own shell, which colour many such crystals, are missing.", "HSE06 can open a false gap in a magnetic chalcogenide, pnictide or intermetallic compound of V, Cr, Fe, Co or Ni that is really a metal, or make a real gap far too wide: in one of our tests three times the measured one.", "The onsets share the error of HSE06's gap. In our tests on 44 magnetic insulators of 3d metals, HSE06 missed the measured gap, mostly an edge of absorption, by 0.7 eV on average, and was usually too wide.", "Coordinates of k are in the reciprocal axes of the conventional cell.", "The remaining notes are on the crystal's structure and ground state.", "Without a U, the gap in r²SCAN+rVV10 of a compound with moments on an open d shell can be several times too narrow.", "r²SCAN+rVV10 can choose the wrong magnetic order, or give one to a crystal that really has none."], "caution": "The crystal's structure or ground state is in some doubt; see the notes after the results.", "structure": {"cell": {"a": 6.369, "b": 6.899, "c": 8.867, "alpha": 87.44, "beta": 79.42, "gamma": 82.73}, "sites": [["K", "2i", 0.2694, 0.771, 0.5036], ["K", "2i", 0.2952, 0.3304, 0.1346], ["Fe", "1a", 0, 0, 0], ["P", "2i", 0.1681, 0.2641, 0.7333], ["S", "2i", 0.1424, 0.8001, 0.1714], ["S", "2i", 0.2271, 0.5213, 0.8048], ["S", "2i", 0.231, 0.245, 0.5021], ["S", "2i", 0.3187, 0.0325, 0.8499]], "relaxed_in": "r²SCAN+rVV10", "starting_structure": "a calculated one from the Open Quantum Materials Database"}, "values": {"refractive_index_at_long_wavelengths": 1.99, "electronic_permittivity": 3.96, "refractive_index_at_589_nm": 2.05, "refractive_index_at_589_nm_by_polarisation": {"at 27° from a": 1.96, "at 39° from b": 2.01, "at 42° from c": 2.18}, "birefringence_at_long_wavelengths": 0.19, "birefringence_at_589_nm": 0.222, "abbe_number": 22, "onset_of_direct_absorption_at_1_per_μm_eV": 3.66, "onset_above_band_gap_eV": 0.55, "onset_of_direct_absorption_at_10_per_μm_eV": 4.49, "direct_absorption_at_589_nm_per_μm": 0, "efficiency_of_an_ideal_solar_cell_0.5_μm_thick_by_direct_absorption_percent": 0.5}, "ground_state": {"method": "r²SCAN+rVV10", "program": "dft", "energy_above_hull_meV_per_atom": 39, "magnetic_order": "ferromagnetic", "kind_of_order_is_decided_in_this_method": false}, "notes_on_the_results": {"notes": ["Every transition is moved up by 1.44 eV, which makes the least direct gap 3.47 eV, as in HSE06. The band gap in HSE06 is 3.11 eV, and without a phonon or the flip of a spin nothing is absorbed between the two.", "The transition across r²SCAN+rVV10's least direct gap, at the zone-boundary point k = (0.5, 0, 0.5), is forbidden or nearly so: its Kane energy 2|p|²/m is under 0.01 eV. The first transition at that point whose mean Kane energy is 1 eV or more lies 1.82 eV higher.", "Some polarisation reaches 1 per μm at 3.62 eV, and at 4.09 eV all of them do, a spread of 0.46 eV. The first polarisation lies at 11° from b and the last at 25° from c, 84° apart. In between, the strongest absorption falls back to 1.6 per μm, at 3.82 eV.", "Up to 10 eV, the mean ε₂, smoothed by 0.1 eV, has peaks of 2.3 at 5.1 eV, 5.0 at 6.4 eV and 5.5 at 8.5 eV.", "Sunlight (AM1.5G) offers 1.3 mA/cm² above the band gap of 3.11 eV, of which a film 500 nm thick on a mirror, with no reflection at its front, absorbs 0.2 by direct transitions. With only the radiative loss of a perfect absorber with that gap, a film's efficiency would be 0.5%.", "The remaining notes are on the crystal's structure and ground state.", "The magnetic order is undecided, since the lowest states are too close to rank with confidence.", "The gap depends on the order: in r²SCAN+rVV10 and on the same k-points, another state, with opposed spins and no net moment, has a gap that is 0.08 eV wider."]}, "run_times": {"this_property": ["HSE06 single point with band energies (15 atoms, 24 k-points, bands at 4 k-points, spin-polarised): 47 s on 16 vCPUs (Intel Xeon).", "r²SCAN+rVV10 single point with independent-particle optics (15 atoms, 120 k-points, 60-point k-mesh for the optics, 131 bands, k·p interpolation between the k-points, spin-polarised): 77 s on 16 vCPUs (Intel Xeon).", "r²SCAN+rVV10 single point with independent-particle optics (15 atoms, 120 k-points, 1 k-point for the optics, 32 empty bands, spin-polarised): 1.7 min on 16 vCPUs (Intel Xeon).", "Together these used 61 vCPU-minutes."]}}